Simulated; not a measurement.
{"formula": "La2MnIr2", "space_group": "Immm", "property": "magnetic moments under pressure", "method": {"name": "r²SCAN, from cells of slightly less and more volume with the shape and atoms relaxed, at 0 K", "program": "dft", "known_error": "In our tests of r²SCAN on three strongly magnetic metals, the net moment's fall with pressure was within 12% of the measured one in two of them, but three times too small in YFe₂, and in 29 crystals whose d ln m/d ln V was 1 or more, another meta-GGA found no magnetic order in half, and typically differed by a factor of two in the rest."}, "notes": ["The values leave out spin–orbit coupling.", "The remaining notes are on the crystal's structure and ground state.", "r²SCAN can give a metal moments that are too large, or that the real one lacks, and can choose the wrong order."], "caution": "The crystal's structure or ground state is in some doubt; see the notes after the results.", "values": {"log_moment_slope_with_log_volume": 0.52, "hydrostatic_bulk_modulus_GPa": 97.3}, "structure": {"cell": {"a": 4.283, "b": 5.894, "c": 8.815}, "sites": [["La", "4i", 0, 0, 0.3037], ["Mn", "2b", 0, 0.5, 0.5], ["Ir", "4g", 0, 0.2505, 0]], "relaxed_in": "r²SCAN", "starting_structure": "a calculated one from the Alexandria database"}, "ground_state": {"method": "r²SCAN", "program": "dft", "energy_above_hull_meV_per_atom": 4, "magnetic_order": "antiferromagnetic"}, "notes_on_the_results": {"notes": ["With 2% less and more volume (steps of 0.02 in ln V), and the shape and atoms relaxed, in the same magnetic order, the pressure changes by +2.03 and −1.87 GPa, which is a bulk modulus of 97.3 GPa. Each 1% of volume changes a by 0.29%, b by 0.38% and c by 0.33%.", "The integral of the spin density's size, which is 0.98 μB per atom, changes by −1.08% when squeezed and by +1.01% when stretched, so d ln m/d ln V is 0.52.", "The remaining notes are on the crystal's structure and ground state.", "In its magnetic order, a distortion strains the crystal by up to 0.6% and shifts atoms by up to 0.02 Å, which is averaged out in the structure that is given."]}, "run_times": {"this_property": ["r²SCAN relaxation in a fixed cell, 7 runs (10 atoms, 384 k-points, spin-polarised): from 22 s (3 steps) to 87 s (4 steps) on 16 vCPUs, summing to 5.7 min."]}}